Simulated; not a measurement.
{"formula": "NaLiRhCl6", "space_group": "P-31c", "property": "band gap", "method": {"name": "HSE06, without phonons or spin–orbit coupling", "program": "dft", "known_error": "In our one test on a magnet of a 4d or 5d metal HSE06's gap was about 2 eV wider than the measured one, and in 44 magnetic insulators of 3d metals it missed by 0.7 eV on average."}, "notes": ["The least direct gap is taken within one spin.", "An atomic sphere holds only a third to three quarters of a 4d or 5d ion's spin.", "The remaining notes are on the crystal's structure and ground state.", "Without a U, r²SCAN can turn an insulating oxide or halide with moments into a metal.", "r²SCAN can give a metal moments that are too large, or that the real one lacks, and can choose the wrong order."], "caution": "The crystal's structure or ground state is in some doubt; see the notes after the results.", "values": {"band_gap_eV": 0.84, "gap_type": "indirect", "valence_top_at": "M", "conduction_bottom_at": "Γ", "least_direct_gap_eV": 1.11, "least_direct_gap_at": "Γ", "sizes_of_the_largest_moments_within_atomic_spheres_μB": {"Rh": 0.65}}, "structure": {"cell": {"a": 6.308, "c": 11.715}, "sites": [["Na", "2b", 0, 0, 0], ["Li", "2c", "1/3", "2/3", 0.25], ["Rh", "2d", "2/3", "1/3", 0.25], ["Cl", "12i", 0.0234, 0.3724, 0.6362]], "relaxed_in": "r²SCAN", "starting_structure": "a calculated one from the Alexandria database"}, "ground_state": {"method": "r²SCAN", "program": "dft", "energy_above_hull_meV_per_atom": 45, "band_gap_eV": 0.0, "magnetic_order": "ferromagnetic"}, "notes_on_the_results": {"notes": ["Both edges belong to the minority spin.", "The structure was relaxed as a metal's, since r²SCAN leaves it no gap.", "The remaining notes are on the crystal's structure and ground state.", "The Rh ions lie on a symmetry axis and, by a rough count from the net moment, may have their d level partly filled. Uniform strains that split it led to no clearly lower state, but no run started from a Jahn–Teller distortion that alternates from ion to ion. So r²SCAN could have missed a gap that needs such a distortion, or an order of the orbitals or charges.", "The ground state leaves out spin–orbit coupling, which is strong on Rh, and can change or remove the moments, and with them the order and any gap."]}, "run_times": {"this_property": ["HSE06 single point with band energies, 2 runs (18 atoms, 48 k-points, spin-polarised): 2.2 min (bands at 3 k-points) and 3.1 min (bands at 6 k-points) on 16 vCPUs (Intel Xeon).", "HSE06 single point with band energies (18 atoms, 48 k-points, bands at 6 k-points, spin-polarised): 1.7 min on 32 vCPUs (Intel Xeon).", "PBEsol+U single point, 6 runs (18 atoms, 12 k-points, spin-polarised): 16 to 30 s each on 4 vCPUs (Intel Xeon), summing to 2.5 min.", "PBEsol+U search for the lowest filling of the orbitals (18 atoms, 12 k-points, spin-polarised, light settings): 3.3 min on 4 vCPUs (Intel Xeon).", "Together these used 2.7 vCPU-hours."]}}